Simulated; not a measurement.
{"formula": "AgInSbS4", "space_group": "Imma", "property": "lattice thermal conductivity", "of": {"temperature_K": 300}, "method": {"name": "harmonic phonons by finite displacements in r²SCAN", "program": "Our DFT code for the forces and phonopy 4.13 for the interpolation, with our own scripts for the force constants and sums", "known_error": "In our tests of r²SCAN, 11 of 136 crystals with a measured structure had an imaginary mode, and in 7 crystals whose lowest mode was at 20i to 73i cm⁻¹, VASP's lay within 9 cm⁻¹ of it."}, "notes": ["The electrons are smeared by 0.15 eV, which weakens any anomaly that comes from the Fermi surface.", "In a metal an imaginary mode can depend on the functional: in our test on a compound without moments, one of about 70i cm⁻¹ in r²SCAN was a real 75 in PBEsol.", "The k-points can move a metal's low modes far: in our tests a denser mesh raised one by half in one metal, and made a large imaginary one real in another.", "Wavevectors q are in the reciprocal axes of the conventional cell.", "The values leave out spin–orbit coupling."], "caution": "Some of these results are doubtful; see the notes after them.", "values": {"conductivity_W_per_m_K": null}, "structure": {"cell": {"a": 7.624, "b": 7.689, "c": 11.083}, "sites": [["Ag", "4e", 0, 0.25, 0.6189], ["In", "4a", 0, 0, 0], ["Sb", "4c", 0.25, 0.25, 0.25], ["S", "8h", 0, 0.0078, 0.2414], ["S", "8i", 0.233, 0.25, 0.0117]], "relaxed_in": "r²SCAN", "starting_structure": "a calculated one from the Alexandria database"}, "ground_state": {"method": "r²SCAN", "program": "our DFT code", "energy_above_hull_meV_per_atom": 38, "magnetic_order": "none"}, "notes_on_the_results": {"notes": ["No conductivity was calculated, since the Boltzmann equation needs every phonon to be real.", "The imaginary modes weren't calculated again with more k-points, although too few can make one where the bands are steep.", "There are imaginary modes at 4 of the 5 wavevectors that were calculated. The lowest calculated mode is 155i cm⁻¹ at the zone-boundary point q = (0, 0, 1). It has 100% of its kinetic energy on S. S moves furthest. So the crystal, as calculated, would distort at 0 K, unless zero-point motion prevents it. Heat can make such a structure stable, which harmonic phonons can't show."]}, "run_times": {"this_property": ["Our DFT code, r²SCAN single point (14 atoms, 128 k-points): 20 s on 4 vCPUs (Intel Xeon).", "Our DFT code, r²SCAN single point, 65 runs: from 11 s (14 atoms, 128 k-points) to 95 s (28 atoms, 64 k-points) on 16 vCPUs, summing to 42 min.", "phonopy, phonon spectrum and thermal properties from given force constants (14 atoms): 4 s on 4 vCPUs (Intel Xeon).", "phonopy, phonon density of states from given force constants (14 atoms): 2 s on 4 vCPUs (Intel Xeon).", "Together these used 11 vCPU-hours."]}}